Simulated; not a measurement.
{"formula": "Ho3CuSiS7", "space_group": "P6_3", "property": "band gap", "method": {"name": "HSE06, without phonons or spin–orbit coupling", "program": "our DFT code", "known_error": "In our tests on 80 compounds of Cu or Ag, HSE06 missed the measured gap by 0.35 eV on average, and was usually too narrow."}, "notes": ["HSE06's band edges were sought on its k-mesh, at points where the ground state's bands lie at or near their edges, and where its own levels pointed to a narrower gap. So a place that symmetry doesn't fix is usually taken from those bands, and is only rough.", "Real 4f levels can lie within the gap, and absorb light below it.", "Coordinates of k are in the reciprocal axes of the conventional cell.", "The remaining notes are on the crystal's structure and ground state.", "Ho is calculated as trivalent, with its 4f electrons held in the core, so their moment and levels are left out. Its PAW file is pslibrary's, regenerated with an added f projector that was set by agreement with VASP."], "values": {"band_gap_eV": 2.77, "gap_type": "indirect", "valence_top_at": "near k = (0, 0, 0.25)", "conduction_bottom_at": "K", "least_direct_gap_eV": 3.01, "least_direct_gap_at": "near k = (0.36, 0.23, 0)"}, "structure": {"cell": {"a": 9.817, "c": 5.685}, "sites": [["Ho", "6c", 0.1303, 0.3576, 0], ["Cu", "2a", 0, 0, 0.4515], ["Si", "2b", "1/3", "2/3", 0.5892], ["S", "2b", "1/3", "2/3", 0.2197], ["S", "6c", 0.0958, 0.2579, 0.4687], ["S", "6c", 0.1058, 0.5824, 0.7388]], "relaxed_in": "r²SCAN", "starting_structure": "a calculated one from the Materials Project"}, "ground_state": {"method": "r²SCAN", "program": "our DFT code", "energy_above_hull_meV_per_atom": 0, "band_gap_eV": 2.1, "magnetic_order_without_4f_moments": "none"}, "run_times": {"this_property": ["Our DFT code, HSE06 single point with band energies (24 atoms, 36 k-points, bands at 4 k-points): 8.1 min on 16 vCPUs (AMD EPYC)."]}}